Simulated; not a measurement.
{"formula": "Y2Pd4SnGe3", "space_group": "P-4m2", "property": "Bader charges", "method": {"name": "r²SCAN, with Bader's analysis of the density", "program": "our DFT code", "known_error": "In our tests on over 100 crystals, our DFT code's and VASP's mean charges of an element differed by 0.01 e in the median, and by about 0.3 e at most, in perchlorates, where our DFT code's match a calculation with all the electrons."}, "notes": ["Sites are numbered by element in the order of the structure's list, and are given only where an element's atoms differ by 0.05 e or more.", "A Bader charge is not an oxidation state: in a salt it's usually smaller, and in an alloy it also counts how the atoms share the space.", "Our own script averages the atoms' charges, and gives any maximum of the density on a bond between two like atoms of a non-metal or metalloid to those atoms.", "Electrons between the atoms, as in an electride, count as an atom's unless the density has a maximum there.", "The values leave out spin–orbit coupling."], "values": {"mean_charges_e": {"Y": 1.79, "Pd": -0.85, "Sn": 0.35, "Ge": -0.17}, "charges_of_unlike_sites_e": {"Pd1": -0.65, "Pd2": -0.65, "Pd3": -1.06}, "mean_basin_volumes_Å3": {"Y": 16.3, "Pd": 20.7, "Sn": 20.4, "Ge": 18.2}}, "structure": {"cell": {"a": 4.183, "c": 10.882}, "sites": [["Y", "2g", 0, 0.5, 0.2333], ["Pd", "1a", 0, 0, 0], ["Pd", "1b", 0.5, 0.5, 0], ["Pd", "2g", 0, 0.5, 0.6486], ["Sn", "1c", 0.5, 0.5, 0.5], ["Ge", "1d", 0, 0, 0.5], ["Ge", "2g", 0, 0.5, 0.8707]], "relaxed_in": "r²SCAN", "starting_structure": "a calculated one from the Alexandria database"}, "ground_state": {"method": "r²SCAN", "program": "our DFT code", "energy_above_hull_meV_per_atom": 52, "magnetic_order": "none"}, "run_times": {"this_property": ["Our DFT code, r²SCAN single point with Bader charges (10 atoms, 432 k-points): 44 s on 4 vCPUs (AMD EPYC)."]}}